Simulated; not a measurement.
{"molecule": "RuH2F", "what": "The cross section and rate for the ionisation of fluorodihydridoruthenium by electrons, with its polarisability, in the gas", "formula": "H2FRu", "about": "Each species is calculated as one molecule in vacuum, in its lowest form found. Molecules are chosen to fill series, and some have never been made.", "series": ["The ions of MH2F, in the gas", "The ions of RuH2X, in the gas", "The ions of RuHₙF, in the gas", "The ions of RuH₃₋ₙFₙ, in the gas", "The ions of RuH2Fₙ, in the gas"], "method": {"structure": "The lowest form found of the neutral, a doublet, from starts that the learned potential OrbMol-v2 proposed. It was relaxed in ωB97X-D3(BJ), in PySCF.", "cross_section": "The binary-encounter-Bethe (BEB) model of Kim and Rudd (Phys. Rev. A 50, 3954), a formula with no fitted constant, on the binding and kinetic energies of Hartree–Fock orbitals from PySCF 2.15.1. Those are in def2-TZVP. The level with the largest share (97%) of the orbital that ωB97X-D3(BJ)'s ion lacks is moved to ωB97M-V's vertical ionisation energy, as is any that lies above that, and the others keep Hartree–Fock's energies, which are often too deep. The rates depend strongly on those levels, so they're rougher than the peak. It's the total over all the ions that a collision gives, but leaves out excitation followed by autoionisation. Orbitals of like energies are listed together. Atoms beyond Ne have that basis uncontracted, and SBKJC core potentials, after Huo and Kim (Chem. Phys. Lett. 319, 576). Ionisation from those cores is left out.", "on_G₀W₀'s_levels": "The same sum, on ωB97X-D3(BJ)'s orbitals in that basis, with their binding energies from PySCF's G₀W₀ (density-fitted, by analytic continuation), and with no level moved. Each estimates a band of the photoelectron spectrum, without spin–orbit coupling, though beyond about 20 eV a real band often breaks up into satellites. Levels that DFT puts deeper than 40 eV only keep DFT's energies, and are marked so. A level's make-up is Löwdin's, in the free atoms' orbitals. Each spin has levels of its own, which only roughly stand for the ion's multiplets.", "dipole_and_polarisability": "ωB97M-V without its VV10 term, in PySCF, with all electrons in x2c-TZVPPall and diffuse functions. The polarisability is the electronic part alone, from the dipole in small static fields."}, "checks_against_measurements": ["On 1 measured peak cross section of a transition metal's compound, BEB on Hartree–Fock's levels is off by 0.30 Å² (2.0%), but that is too few to judge. BEB on G₀W₀'s levels is off by 9.7%.", "The rates, and the cross sections away from the peak, aren't checked.", "On 23 measured first photoelectron bands of transition metals' compounds (mostly closed shells), G₀W₀ is off by a mean of 0.25 eV (2.6%) and at most 0.7 eV, which passes the limit of 5% that was set beforehand. Their deeper levels aren't checked.", "On 16 measured polarisabilities (of hydrides, halides, three metallocenes and OsO4), ωB97M-V is off by a mean of 0.31 Å³ (3.6%), which passes the limit of 6% that was set beforehand, as do its trends. It had no case like this one, so this counts as unchecked."], "doubts": ["Some of these results are doubtful; see the notes after them."], "vertical_ionisation_energy_eV": {"ωB97M-V": 9.43, "PBE0-D3(BJ)": 9.28, "r²SCAN-D4": 9.14, "B2GP-PLYP-D3(BJ)": 9.31, "CCSD(T)": 9.28}, "Hartree–Fock_orbitals_[binding_eV,kinetic_eV,electrons]": [[11.7, 32.4, 1], [11.7, 73.5, 1, "moved to the ionisation energy"], [11.8, 66.8, 1], [12.4, 77.1, 1], [12.7, 75.9, 1], [12.9, 28.0, 1], [13.5, 35.0, 1], [13.8, 65.1, 1], [13.9, 43.9, 1], [16.1, 77.8, 2], [16.5, 76.1, 2], [16.8, 80.7, 1], [17.4, 77.1, 1], [40.4, 106.5, 2], [60.2, 60.2, 3], [62.7, 59.9, 3], [87.8, 37.3, 1], [89.9, 37.2, 1], [713.4, 1013.4, 2]], "BEB_cross_section_Å²": {"10 eV": 0.0235, "12 eV": 0.128, "15 eV": 0.755, "20 eV": 2.22, "30 eV": 4.36, "50 eV": 6.16, "70 eV": 6.7, "100 eV": 6.77, "200 eV": 5.78, "500 eV": 3.62, "1000 eV": 2.25}, "its_peak": {"eV": 88, "Å²": 6.8}, "BEB_rate_coefficient_for_Maxwellian_electrons_m³_per_s": {"kT = 2 eV": {"value": 1.2e-16, "with_the_methods'_highest_and_lowest_ionisation_energies": [1.2e-16, 1.3e-16]}, "kT = 3 eV": {"value": 1.1e-15, "with_the_methods'_highest_and_lowest_ionisation_energies": [1.1e-15, 1.1e-15]}, "kT = 5 eV": {"value": 7.7e-15, "with_the_methods'_highest_and_lowest_ionisation_energies": [7.7e-15, 7.9e-15]}, "kT = 10 eV": {"value": 4.3e-14, "with_the_methods'_highest_and_lowest_ionisation_energies": [4.3e-14, 4.4e-14]}}, "on_G₀W₀'s_levels": {"G₀W₀_levels_[binding_eV,kinetic_eV,electrons,make-up]": [[9.3, 72.8, 1, "85% Ru 4d"], [9.6, 67.8, 1, "95% Ru 4d"], [9.8, 73.9, 1, "83% Ru 4d"], [10.1, 73.2, 1, "75% Ru 4d"], [10.2, 62.6, 1, "87% Ru 4d"], [12.1, 26.9, 1, "62% H 1s"], [12.2, 34.5, 1, "54% H 1s, 24% Ru 4d"], [12.7, 42.6, 2, "50% Ru 4d, 43% H 1s"], [14.0, 77.7, 1, "87% F 2p"], [14.5, 76.1, 3, "78% F 2p, 21% Ru 4d"], [15.1, 82.1, 2, "78% F 2p"], [34.9, 108.2, 2, "93% F 2s"], [53.5, 60.2, 4, "99% Ru 4p", "DFT's"], [54.6, 60.2, 2, "98% Ru 4p", "DFT's"], [77.3, 37.4, 2, "97% Ru 4s", "DFT's"], [672.7, 1012.9, 2, "100% F 1s", "DFT's"]], "BEB_cross_section_Å²": {"10 eV": 0.0539, "12 eV": 0.464, "15 eV": 1.49, "20 eV": 3.39, "30 eV": 5.79, "50 eV": 7.7, "70 eV": 8.25, "100 eV": 8.23, "200 eV": 6.89, "500 eV": 4.25, "1000 eV": 2.63}, "its_peak": {"eV": 83, "Å²": 8.31}, "BEB_rate_coefficient_for_Maxwellian_electrons_m³_per_s": {"kT = 2 eV": 2.6e-16, "kT = 3 eV": 2e-15, "kT = 5 eV": 1.2e-14, "kT = 10 eV": 6e-14}, "agreement": "Its first level, at 9.32 eV, is 1% below ωB97M-V's vertical ionisation energy without its spin–orbit shift. Its peak is 22% above that on Hartree–Fock's levels, and its rate at kT = 3 eV is 87% above theirs."}, "in_ωB97M-V": {"dipole_moment_D": 3.18, "mean_polarisability_Å³": 5.75}, "atoms_in_ωB97X-D3(BJ)_Å": "Ru 0.000 0.000 0.000; H -0.202 1.194 -0.972; H -0.748 0.594 1.224; F 1.776 -0.004 0.435", "notes_on_the_results": {"doubts": ["The methods disagree on the spin of RuH2F: in CCSD(T) the quartet, at the anion's structure, is 0.06 eV below the relaxed doublet that is given, in electronic energy.", "One start of RuH2F rearranged or fell apart, and ended 0.3 eV lower in the search's def2-SVP. The values are for the intact form."]}, "run_times": ["ωB97X-D3(BJ) relaxations of a neutral species, with its vibrations, and its single points in four functionals and with spin–orbit coupling, and its ions at that structure, its Hartree–Fock orbitals and its dipole in small fields, in PySCF (4 atoms): 441 s on 4 vCPUs (AMD EPYC).", "ωB97X-D3(BJ) single points of a neutral and its cation, with the neutral's Hartree–Fock orbitals and G0W0 levels, in PySCF (4 atoms): 20 s on 4 vCPUs (Intel Xeon)."]}